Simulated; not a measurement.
{"formula": "CsLiCdBr4", "space_group": "P2_1/m", "property": "effective masses", "method": {"name": "r²SCAN+rVV10 without spin–orbit coupling or phonons, as the bare bands' conductivity masses, averaged over each edge's carriers at 300 K", "program": "The DFT code and BoltzTraP2 26.3.1", "known_error": "In our tests against HSE06 with spin–orbit coupling, r²SCAN's mean masses were 8% off for the electrons of 12 semiconductors and 13% off for the holes of nine, which were mostly too light."}, "notes": ["A carrier's mass is the harmonic mean over directions.", "The distance to the next band is the least at one k-point, among the states within 0.1 eV of the edge.", "Values are capped at 50 mₑ. A heavier mass is only rough, and the interpolation's noise can make it far too light.", "Coordinates of k are in the reciprocal axes of the conventional cell.", "The remaining notes are on the crystal's structure and ground state.", "The gap of a halide in r²SCAN+rVV10 is typically 25 to 35% too narrow, by our tests."], "structure": {"cell": {"a": 6.555, "b": 7.527, "c": 9.377, "beta": 103.91}, "sites": [["Cs", "2e", 0.234, 0.25, 0.072], ["Li", "2e", 0.3328, 0.25, 0.6763], ["Cd", "2e", 0.823, 0.25, 0.6301], ["Br", "2e", 0.4627, 0.25, 0.4486], ["Br", "2e", 0.6653, 0.25, 0.879], ["Br", "4f", 0.0993, -0.005, 0.7119]], "relaxed_in": "r²SCAN+rVV10", "starting_structure": "a calculated one from the Alexandria database"}, "values": {"electron_mass_mₑ": 0.47, "electron_masses_by_direction_mₑ": {"along b": 0.41, "along [101]": 0.46, "at 19° from [10−1]": 0.55}, "electron_density_of_states_mass_mₑ": 0.45, "effective_density_of_conduction_states_at_300_K_per_cm3": 7.6e+18, "conduction_bottom_at": "Γ", "distance_to_the_next_conduction_band_eV": 0.82, "hole_mass_mₑ": 1.4, "hole_masses_by_direction_mₑ": {"along b": 0.54, "along a": 3.0, "normal to the ab plane": "over 50"}, "hole_density_of_states_mass_mₑ": 2.9, "effective_density_of_valence_states_at_300_K_per_cm3": 1.2e+20, "valence_top_at": "zone-boundary point k = (0, 0, 0.5)", "distance_to_the_next_valence_band_eV": 0.14}, "ground_state": {"method": "r²SCAN+rVV10", "program": "dft", "energy_above_hull_meV_per_atom": 61, "magnetic_order": "none"}, "notes_on_the_results": {"notes": ["The valence band comes within 0.02 eV of its top at Γ too.", "Holes, whose edge lies at the zone-boundary point k = (0, 0, 0.5): 0.54 mₑ along b, 2.98 along a and 170 normal to the ab plane, with a harmonic mean of 1.37. Their band comes within 0.02 eV of that edge at Γ, where the gap counts as direct. Their density-of-states mass, with all bands and valleys, is 2.89 mₑ. At the edge's own wavevector, the next band lies 0.21 eV lower. Among the states within 0.1 eV of the edge, that vertical distance falls to about 0.14 eV."]}, "run_times": {"this_property": ["r²SCAN+rVV10 single point with band energies, 5 runs (14 atoms, 24 k-points): from 8 s (bands at 159 k-points) to 23 s (bands at 320 k-points) on 16 vCPUs, summing to 85 s.", "BoltzTraP2, band interpolation and Boltzmann transport (14 atoms, 5 bands, 428 irreducible k-points): 4 s on 4 vCPUs (AMD EPYC).", "Together these used 23 vCPU-minutes."]}}